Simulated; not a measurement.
{"formula": "HfS2", "space_group": "R-3m", "property": "point defect", "of": {"defect": "Zr on Hf's site"}, "method": {"name": "HSE06 supercell at one k-point, with the atoms held where r²SCAN+rVV10 left them after a search in PBEsol, and corrected for its size", "program": "VASP 6.6.1, with our DFT code for the band gap and the permittivities, and pydefect 0.10.1 for the correction", "known_error": "This sort of defect wasn't checked systematically, but donors' levels deeper than 0.1 eV were 0.3 eV from measured ones on average, and anion vacancies' 0.5 eV."}, "notes": ["Charges from +2 to −2 were calculated, in a supercell of 48 atoms whose images lie 10.3 Å apart. There, at one mean-value k-point, away from Γ, VASP relaxed 14 defect structures with PBEsol, and then, with r²SCAN+rVV10, the best at each charge that the defect held. A relaxation stops, often at its first step in the second functional, once it is predicted to gain under 4 meV more in the first or 8 meV in the second, and that gain is counted. One that runs out of steps may have up to 50 meV left. The size correction (after Kumagai and Oba) uses a static permittivity of 5 to 36 by axis.", "VASP then ran HSE06 on one of the defect's structures and on the perfect cell, with the atoms held. Those are the states that were stable in r²SCAN or might become so, and the hybrid hasn't tested any other charge. The valence-band top is the perfect cell's highest level, moved by r²SCAN's step from its k-point to the true top, and the gap of 1.8 eV is HSE06's by our DFT code. These values leave out spin–orbit coupling, which hardly changes the ground state's gap.", "Where Zr has a partly filled d or f shell, its levels are less sure, since its structures and spins are r²SCAN's, and a hybrid too can misplace such a shell.", "An electron that might trap itself beside it wasn't sought. Only the nearest neighbours are listed, so longer bonds may be left out.", "The remaining notes are on the crystal's structure and ground state.", "The gap in r²SCAN+rVV10 is typically 20 to 30% too narrow, by our tests."], "caution": "The crystal's structure or ground state is in some doubt; see the notes after the results.", "structure": {"cell": {"a": 3.633, "c": 18.021}, "sites": [["Hf", "3a", 0, 0, 0], ["S", "6c", 0, 0, 0.2536]], "relaxed_in": "r²SCAN+rVV10", "starting_structure": "a calculated one from the Alexandria database"}, "values": {"host_band_gap_eV": 1.78, "stable_charges": [0], "transition_levels": []}, "ground_state": {"method": "r²SCAN+rVV10", "program": "our DFT code", "energy_above_hull_meV_per_atom": 7, "magnetic_order": "none"}, "notes_on_the_results": {"notes": ["The defect is neutral at every Fermi level, with no level found in the gap. No positive state was found to be stable in the gap. No negative state was found to be stable in the gap.", "Counting from the valence-band top, the study from r²SCAN+rVV10's energies, in the same gap, has no level in the gap.", "At a charge of 0, it has 6 S at 2.56 Å, where Hf had 6 S at 2.54 Å.", "The remaining notes are on the crystal's structure and ground state.", "The crystal lies 7 meV per atom above another structure of this formula, in space group P-3m1."]}, "run_times": {"this_property": ["Our DFT code, r²SCAN single point, 2 runs (3 atoms): 3 s (196 k-points) and 4 s (500 k-points) on 4 vCPUs (AMD EPYC).", "Our DFT code, r²SCAN single point with band energies, 3 runs (3 atoms): from 5 s (196 k-points, bands at 16 k-points) to 6 s (196 k-points, bands at 99 k-points) on 4 vCPUs (AMD EPYC), summing to 16 s.", "Our DFT code, HSE06 single point with band energies (3 atoms, 256 k-points, bands at 3 k-points): 31 s on 16 vCPUs (AMD EPYC).", "Our DFT code, r²SCAN DFPT Γ-point phonons, permittivity and Born charges with their ground state (3 atoms, 242 k-points, further k-points of its own for the field's response): 21 s on 4 vCPUs (AMD EPYC).", "pydefect, finite-size charge corrections, 16 runs: 2 to 3 s each on 4 vCPUs, summing to 34 s.", "Its runs, timed or not, include those on the perfect crystal, and the semilocal search for the defect's structures."]}}